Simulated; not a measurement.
{"material": "amorphous Ge₅₀Sb₁₀Sn₅Te₃₅", "nominal_atomic_percent": {"Ge": 50.0, "Sb": 10.0, "Sn": 5.0, "Te": 35.0}, "how_its_cells_were_made": "A learned potential (a NEP) cooled 6 melts of about 100 atoms (starting temperature 1200 K) at 0.7 K/ps, under 0.3 GPa, and another, PET-MAD, annealed them. VASP, in r²SCAN+rVV10 without spin, then relaxed each glass's atoms and volume at 0 K. The melts were cooled under a load, which was chosen to bring six trial glasses near their measured densities. So fast a quench leaves more disorder than a real glass has, and the composition may really crystallise or unmix.", "cell": "Number 1 of 6. One cell's values scatter about the glass's.", "atoms_in_the_cell": {"Ge": 50, "Sb": 10, "Sn": 5, "Te": 35}, "structure": {"method": "A learned potential's quench, last relaxed in r²SCAN+rVV10 by our DFT code.", "cubic_cell_side_angstrom": 14.265, "positions_angstrom": {"Ge": [[1.91, 7.72, 3.86], [2.8, 5.42, 7.91], [12.07, 10.06, 0.11], [1.02, 3.46, 10.31], [7.33, 12.91, 9.56], [3.28, 3.19, 6.83], [4.14, 9.11, 0.04], [6.87, 4.66, 0.67], [7.04, 6.45, 7.2], [7.65, 8.44, 5.89], [12.93, 1.39, 13.22], [13.8, 11.19, 9.26], [13.0, 6.51, 5.72], [9.21, 5.57, 7.86], [9.98, 8.82, 10.98], [3.66, 2.19, 2.73], [5.12, 13.66, 8.83], [10.09, 9.02, 5.85], [4.64, 12.92, 3.07], [7.18, 12.96, 3.34], [3.81, 13.9, 5.21], [0.21, 1.45, 5.15], [5.64, 2.72, 7.19], [2.6, 1.73, 4.92], [10.63, 11.08, 7.22], [13.32, 2.89, 6.88], [1.12, 8.48, 11.83], [10.4, 12.91, 2.15], [3.89, 5.19, 4.72], [8.11, 8.69, 1.74], [11.28, 7.62, 4.12], [12.29, 12.41, 0.64], [9.42, 3.67, 6.33], [3.23, 4.18, 1.3], [8.49, 12.34, 7.33], [12.1, 12.16, 5.44], [13.34, 0.75, 3.07], [11.35, 10.7, 9.69], [6.14, 7.24, 9.32], [12.09, 2.0, 1.28], [5.13, 9.55, 9.0], [1.04, 4.14, 0.1], [4.47, 5.46, 9.83], [12.29, 9.02, 2.34], [11.81, 5.36, 9.97], [13.32, 10.77, 3.76], [0.26, 9.66, 13.86], [8.11, 6.97, 10.85], [5.62, 0.35, 6.65], [12.56, 13.29, 12.59]], "Sb": [[0.21, 12.75, 2.17], [11.09, 0.07, 4.3], [2.38, 11.25, 0.23], [6.07, 3.28, 9.72], [2.48, 11.76, 6.12], [9.2, 4.61, 10.33], [6.77, 4.33, 5.39], [8.03, 0.04, 5.58], [0.1, 5.08, 8.25], [4.4, 1.15, 10.68]], "Sn": [[9.5, 2.48, 2.21], [5.17, 12.31, 12.41], [12.27, 0.96, 8.63], [4.14, 6.16, 12.44], [10.24, 6.28, 0.11]], "Te": [[0.01, 13.36, 6.55], [6.48, 10.7, 6.7], [11.15, 7.39, 7.77], [12.94, 4.48, 1.22], [6.2, 10.84, 0.37], [3.69, 7.36, 6.3], [8.3, 14.16, 1.17], [6.99, 10.58, 10.68], [3.15, 10.74, 2.96], [11.96, 7.22, 11.87], [1.14, 5.11, 4.19], [9.05, 10.89, 3.3], [2.08, 1.49, 8.61], [11.7, 3.93, 5.02], [6.2, 2.2, 3.21], [3.09, 12.01, 8.86], [0.21, 7.73, 1.45], [0.48, 12.35, 11.53], [1.23, 1.69, 13.37], [1.19, 5.74, 12.18], [9.21, 6.3, 3.16], [4.39, 6.32, 2.28], [0.08, 9.1, 5.55], [3.64, 9.16, 11.59], [0.62, 8.71, 9.26], [7.19, 0.19, 11.78], [6.2, 8.78, 3.72], [4.86, 3.4, 13.56], [3.77, 0.1, 1.07], [9.67, 10.08, 13.35], [7.33, 7.0, 13.42], [10.57, 12.99, 10.91], [9.51, 1.65, 8.07], [12.63, 2.91, 10.95], [9.15, 3.55, 13.77]]}}, "density": {"method": "The volume that VASP's r²SCAN+rVV10 gave after the learned potential's quench.", "known_error": "It was about 4% under the measured density in 32 chalcogenide glasses and films.", "g_per_cm3": 5.67}, "thermal_conductivity": {"method": "Calculated by the harmonic theory of Allen and Feldman, in r²SCAN+rVV10 without spin, by our plane-wave PAW DFT code. That relaxed the cell's atoms again at its volume, to 0.003 eV/Å, and found its force constants by perturbation theory, at 300 eV and Γ. They were interpolated to 4×4×4 wavevectors. The long-ranged forces of the Born charges are left out in this cell, where the filled and empty levels at that k-point, which may be a defect's, lie within 0.5 eV, and the levels there are smeared by 0.05 eV. A mode's diffusivity sums its couplings to the others by the heat flux, and we gave that sum's delta function a Gaussian's standard deviation of 0.35 meV, which is four spacings of the lower half of the modes. The modes have Bose–Einstein statistics, and the structure is frozen at every temperature. Anharmonicity, the long free paths of sound waves, any electrons' heat and a film's interfaces are left out.", "known_error": "It usually reads low, and it failed its check on changes. For about 35 chalcogenide glasses and films at room temperature, it gave a median of about 0.75 of the measured value, and 0.6 to 1.15 for eight in ten. Most bulk selenides read about 0.7, as did Ge₂Sb₂Te₅, the best-measured film, while one laboratory's films and two Te-rich glasses mostly read high. It followed the changes among bulk Ge–Ga–Se glasses, but among like tellurides it did worse than assuming none. Other temperatures are unchecked, and many such glasses soften or crystallise below 600 K.", "at_300_k_w_per_m_k": 0.173, "along_x_y_and_z_at_300_k_w_per_m_k": [0.173, 0.172, 0.173], "by_temperature_w_per_m_k": {"100 K": 0.159, "150 K": 0.167, "200 K": 0.17, "250 K": 0.172, "300 K": 0.173, "400 K": 0.173, "500 K": 0.174, "600 K": 0.174}}, "run_times": ["r²SCAN+rVV10 relaxation, perturbation theory and Allen–Feldman sums in our DFT code (100 atoms): 1,038 s on 16 vCPUs (AMD EPYC)."]}